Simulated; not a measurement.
{"formula": "ErGa", "space_group": "Cmcm", "property": "electric field gradients and quadrupole couplings", "method": {"name": "r²SCAN", "program": "our DFT code", "known_error": "In our tests on 74 crystals, none a known magnet or with a U, 83 quadrupole couplings lay typically 10% from the measured ones, but small ones can be far off, and in four salts with nearly degenerate d orbitals Fe's Mössbauer splittings were mostly 1.6 to 3 times too large."}, "notes": ["The gradients are for atoms at rest. Vzz is the tensor's principal value of largest size. A coupling is the size of eQVzz/h, for the isotope's tabulated quadrupole moment Q (Stone, IAEA, INDC(NDS)-0833, 2021).", "The gradients are those of the magnetic state, whose order, uneven filling of the orbitals or slight distortion can give a site a gradient or an asymmetry that the structure's symmetry forbids. Where it makes a site's atoms differ, the largest is given. An NQR line leaves out the hyperfine field of that order, which would split it.", "In our tests on five metals of lanthanides with 4f in the core, each relaxed in both codes, our DFT code's and VASP's gradients at atoms other than the lanthanide and Pt differed by up to a quarter, and small ones and their asymmetries by more.", "Any hyperfine field from the 4f moments of Er is left out.", "The remaining notes are on the crystal's structure and ground state.", "Er is calculated as trivalent, with its 4f electrons held in the core, so their moment and levels are left out. Its PAW file is pslibrary's, regenerated with an added f projector that was set by agreement with VASP."], "caution": "Some of these results are doubtful; see the notes after them.", "values": {"sites": {"Er": {"Vzz_1e21_V_per_m2": null}, "Ga": {"Vzz_1e21_V_per_m2": 3.25, "asymmetry": 1.0, "isotope": "69Ga", "quadrupole_coupling_size_MHz": 13.5, "highest_NQR_line_MHz": 7.76}}}, "structure": {"cell": {"a": 4.267, "b": 10.689, "c": 4.019}, "sites": [["Er", "4c", 0, 0.139, 0.25], ["Ga", "4c", 0, 0.4243, 0.25]], "relaxed_in": "r²SCAN", "starting_structure": "a calculated one from the Materials Project"}, "ground_state": {"method": "r²SCAN", "program": "our DFT code", "energy_above_hull_meV_per_atom": 0, "magnetic_order_without_4f_moments": "ferromagnetic"}, "notes_on_the_results": {"notes": ["In 10²¹ V/m², Vzz comes out as +4.19 (asymmetry 0.05) at Er. That isn't given as a value, since the 4f electrons are frozen as a round shell, which leaves out their own gradient.", "By Löwdin's projections, Ga's p orbital along the axis of Vzz holds 0.74 electrons, and the two across it 0.91 each on average. These counts move charge from anions to cations, so they compare only between sites with like neighbours, and to about 0.03 electron. In our tests an imbalance of under 0.2 electron followed the gradient poorly.", "Where the asymmetry is near 1, Vzz's sign and axis say little.", "The remaining notes are on the crystal's structure and ground state.", "DFT often gives a metal weak moments, outside its 4f shells, that the real one lacks, so this one's may not be real."]}, "run_times": {"this_property": ["Our DFT code, r²SCAN single point with electric field gradients, 2 runs (4 atoms, spin-polarised): 39 s (4,320 k-points) and 2.7 min (10,976 k-points) on 16 vCPUs (AMD EPYC).", "Our DFT code, r²SCAN single point (4 atoms, 2,304 k-points, spin-polarised): 34 s on 16 vCPUs (AMD EPYC).", "Together these used 63 vCPU-minutes."]}}